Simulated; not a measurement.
{"formula": "Ra2CdNpO6", "space_group": "Fm-3m", "property": "magnetic ground state among collinear orders", "method": {"name": "r²SCAN", "program": "dft", "known_error": "On compounds of Ce, Yb and the actinides in our tests, it told rightly whether a magnet has a net moment or is an antiferromagnet in 29 of 41, and gave moments to 30 of 43 that have no magnetic order."}, "notes": ["The moments are spins alone, and a site's is that within a sphere whose radius is about 0.4 of its atom's shortest bond.", "The values with spin–orbit coupling rest on a further run, with no atom moved and the spins started along c. All the others leave it out. A small change in an actinide's spin doesn't show that the coupling matters little.", "Nearly all the compounds of Ra from which the hull is built are copies of like elements' compounds, so a missing competing phase is likelier than usual.", "A partly filled 5f shell has several states in r²SCAN, and a calculation can end in one that is up to 0.1 eV per atom above the lowest, with another gap and another ranking of the magnetic orders.", "The moments on neptunium are the spins alone, without the orbital moment, which opposes the spin and is usually as large or larger. The real moments on neptunium, and their order, may be quite different, or they may vanish.", "r²SCAN puts the filled 5f levels of neptunium too high and the empty ones too low, so the real gap may be much wider than r²SCAN's, as it was by 1.5 to 2 eV in our tests of three dioxides.", "With spin–orbit coupling a gap in r²SCAN is usually too narrow, so it needn't be nearer the real one than the gap without."], "caution": "Some of these results are doubtful; see the notes after them.", "values": {"magnetic_order": "antiferromagnetic", "kind_of_order_is_decided_in_this_method": true, "net_moment_μB_per_formula_unit": 0.0, "site_moments_μB": {"Np": [1.02, -1.02], "O": [0.04, -0.04]}, "with_spin_orbit": {"sizes_of_spin_moments_μB": {"Np": 0.95}}, "without_it_on_the_same_k_points": {"sizes_of_spin_moments_μB": {"Np": 1.02}}, "list_of_orders": [{"order": "the ground state's order (spins opposed in 2/3 of the Np–Np pairs at 6.15 Å)", "energy_meV_per_magnetic_atom": -3.1}, {"order": "spins opposed in half of the Np–Np pairs at 6.15 Å", "energy_meV_per_magnetic_atom": -2.3}, {"order": "parallel spins", "energy_meV_per_magnetic_atom": 0}, {"order": "no moments", "energy_meV_per_magnetic_atom": 650}]}, "structure": {"cell": {"a": 8.695}, "sites": [["Ra", "8c", 0.25, 0.25, 0.25], ["Cd", "4a", 0, 0, 0], ["Np", "4b", 0.5, 0.5, 0.5], ["O", "24e", 0.2627, 0, 0]], "relaxed_in": "r²SCAN", "starting_structure": "a guess, made by putting other elements into another crystal's structure, with its cell estimated from like compounds, by learned potentials and a fit to DFT's volumes"}, "ground_state": {"method": "r²SCAN", "program": "dft", "energy_above_hull_meV_per_atom": 0}, "notes_on_the_results": {"notes": ["By their coarse meshes of k-points, the list's energies can be several meV off.", "Spins are opposed in 2/3 of the Np–Np pairs at 6.15 Å and in none at 8.69 Å. The spins form alternating (100) layers, 4.3 Å apart. With its spins parallel, the net moment is 1.00 μB per formula unit, which counts the spin outside the spheres too.", "This is the lowest state found from four collinear starts. The list's distances and energies, per Np, are from rougher runs with fewer k-points, on the structure relaxed from parallel spins. With the full k-points, and relaxed only where that promised a gain, this state lies 3.1 meV per Np below parallel spins. Relaxing this order promised next to no gain, so its structure is the one to which the parallel start relaxed. In the list, the state at +650 is a metal."]}}